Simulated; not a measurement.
{"formula": "Hf3Co", "space_group": "Imm2", "property": "relaxed structure and formation energy", "method": {"name": "r²SCAN", "program": "dft", "known_error": "On magnetic metals in our tests, it missed measured formation enthalpies by 0.08 eV per atom and volumes by 2% on average. Its competing phases and elements may have used any of our builds. Put on one zero, their energies agreed within 0.13 meV per atom in nine of ten, but about one magnetic run in fifty ended in another state."}, "notes": ["A learned potential took the relaxation's first steps, and DFT finished it. No distortion of lower symmetry was looked for, except any that an order of spins or orbitals brings, so the crystal may be unstable against one.", "The values with spin–orbit coupling rest on a further run, with no atom moved and the spins started along c. All the others leave it out.", "The hull is built from a list of measured and predicted phases of these elements, in the same method. Most of those were relaxed by a learned potential and then loosely by DFT, which in a few left the potential's cell as it was.", "In our tests the cohesive energies of 22 transition metals missed by 0.4 eV per atom on average, and a compound carries its elements' errors in proportion.", "The states at the Fermi level are averaged over about 0.1 eV.", "A label such as Hf1 counts that element's sites, in the structure's order.", "The formation energy is relative to hcp Hf and ferromagnetic fcc Co (lower in r²SCAN than its usual form).", "r²SCAN puts the magnetic metals Cr, Fe and Co too low in energy beside many of their compounds, so one that has been made can seem unstable, most of all where that element is among its competing phases. In our tests, the formation energies of CoSb, Co₂P, Zr₂Co, HfCo₂, FeGe, FeSi and Cr₃Si lay about 0.1 to 0.2 eV per atom above measured ones, but those of Pt's alloys with Cr or Fe (CrPt₃, FePt, FePt₃ and Fe₃Pt) lay about as far below.", "r²SCAN can give a metal moments that are too large, or that the real one lacks, and can choose the wrong order."], "structure": {"cell": {"a": 3.13, "b": 9.54, "c": 5.159}, "sites": [["Hf", "2a", 0, 0, 0], ["Hf", "4d", 0, 0.2023, 0.4573], ["Co", "2b", 0, 0.5, 0.1148]], "relaxed_in": "r²SCAN", "before_relaxation": {"source": "a calculated one from the Alexandria database", "space_group": "Imm2", "cell": {"a": 3.183, "b": 9.472, "c": 5.149}, "sites": [["Hf", "2a", 0, 0, 0], ["Hf", "4d", 0, 0.2015, 0.4655], ["Co", "2b", 0, 0.5, 0.1213]]}}, "values": {"formation_energy_eV_per_atom": -0.09, "energy_above_hull_meV_per_atom": 116, "cohesive_energy_eV_per_atom": 6.04, "band_gap_eV": 0.0, "states_at_fermi_level_per_eV_per_atom": 0.8, "unenhanced_sommerfeld_coefficient_mJ_per_K2_per_mol_of_atoms": 1.88, "density_g_per_cm3": 12.82, "volume_Å3_per_atom": 19.25, "magnetic_order": "ferromagnetic", "kind_of_order_is_decided_in_this_method": true, "net_moment_μB_per_formula_unit": 0.66, "formation_energy_with_spin_orbit_eV_per_atom": -0.095, "band_gap_with_spin_orbit_eV": 0.0, "states_at_fermi_level_with_spin_orbit_per_eV_per_atom": 0.81, "dimensions_of_bonding": 3, "is_polar": true, "nearest_neighbours_Å": {"Hf–Co": 2.53}, "neighbours": {"Hf1": "2 Co at 2.53 Å (76° apart) and 10 Hf at 3.05 to 3.40 Å", "Hf2": "2 Co at 2.61 Å (74° apart) and 10 Hf at 3.05 to 3.40 Å [1 more Co at 3.34 Å]", "Co": "6 Hf (2 at 2.53 and 4 at 2.61 Å) [trigonal prism]"}, "shortest_distances_of_other_pairs_Å": {"Co–Co": 3.13}, "lowest_mixture_of_other_formulas": [{"formula": "HfCo", "space_group": "Pm-3m", "share_of_atoms": 0.5, "formation_energy_eV_per_atom": -0.412, "structure_is_from": "the Materials Project"}, {"formula": "Hf", "share_of_atoms": 0.5}], "energy_above_that_mixture_meV_per_atom": 116}, "notes_on_the_results": {"notes": ["Another structure of this formula, one built by analogy in space group Cmcm, lies 66 meV per atom below the crystal. That structure has a formation energy of −0.157 eV per atom and 19.2 Å³ per atom, and is listed with 8 atoms in its primitive cell. On its own mesh of k-points, that structure's gap is zero in r²SCAN."]}, "run_times": {"relaxation_and_ground_state": ["The learned potential PET-OMat, first guess at the structure, which DFT may not use (4 atoms): 11 s on 4 vCPUs (Intel Xeon).", "r²SCAN single point, 11 runs: from 12 s (4 atoms, 432 k-points, light settings) to 96 s (8 atoms, 240 k-points, spin-polarised, light settings) on 4 vCPUs (Intel Xeon), summing to 7.9 min.", "r²SCAN single point, 6 runs (spin-polarised): from 73 s (16 atoms, 144 k-points, light settings) to 4.5 min (16 atoms, 1,152 k-points) on 16 vCPUs (Intel Xeon), summing to 12 min.", "r²SCAN relaxation, 5 runs (spin-polarised): from 19 s (4 atoms, 480 k-points, 6 steps) to 2.3 min (4 atoms, 4,608 k-points, 5 steps) on 16 vCPUs (Intel Xeon), summing to 5.5 min.", "r²SCAN single point with band energies (4 atoms, 4,608 k-points, bands at 478 k-points, spin-polarised): 70 s on 16 vCPUs (Intel Xeon).", "r²SCAN single point with density of states (4 atoms, 2,000 k-points, spin-polarised): 37 s on 16 vCPUs (Intel Xeon).", "r²SCAN+SOC single point with density of states (4 atoms, 2,000 k-points): 2.5 min on 16 vCPUs (Intel Xeon).", "Together these used 6.3 vCPU-hours."]}}